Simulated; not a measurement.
{"property": "energy of a planar fault", "host": "InSb", "host_structure": "zinc-blende", "fault": "coherent twin boundary on (1 1 1)", "condition": "+2% of biaxial strain", "series": ["The coherent twin boundary on (1 1 1) in zinc-blende InSb, by biaxial strain"], "definition": "The energy is the excess over the perfect crystal, for each unit of the fault's area. The twin is a rotated one, which keeps the crystal's polarity. The strain lies in the fault's plane, and the crystal is free along the normal.", "method": "r²SCAN, with plane waves and PAW, in a periodic cell of 36 atoms with no vacuum, and two boundaries in its 67 Å. The stacking defines the structure, so none was searched for. The atoms and the cell relaxed along the normal, keeping the threefold symmetry. The plane waves faded out smoothly about a cutoff of 360 eV, with Gaussian smearing of 0.01 eV, and energies are taken to zero width. It was relaxed on 6×6×1 k-points, and its energy is on 10×10×1. The DFT code's search for lower electronic states ran on each final structure, and included magnetic ones. HSE06, PBEsol and LDA repeated it as single points on r²SCAN's structures, at 300, 300 and 300 eV. The structures were scaled by 0.995 for PBEsol and 0.984 for LDA, which brings the pure host to that functional's own volume. HSE06 took the coarser mesh, and its energies add r²SCAN's change from that to the finer one. TASK gave band edges alone. There is no spin–orbit coupling, and no vibration or temperature. Neighbours are listed out to 3.46 Å, or to 1.22 times the nearest one's distance if that is more.", "known_errors": "Against measured intrinsic, I2 and single Shockley faults in 20 semiconductors, the median error was 10% (6 mJ/m²) in r²SCAN, 11% in HSE06, 18% in PBEsol and 29% in LDA. r²SCAN missed by a factor of 1.7 to 4.6 in ZnO, where it was low, and in GaN, InN, BeO, ZnS and ZnSe, where it was high. Other stackings' energies weren't checked. Cells half as long again moved 14 faults' energies by 1.2 mJ/m² (0.5%) on average, and at most by 9 (2.5%). The effect of strain or of carriers hasn't been checked against measurements.", "doubts": ["Some of these results are doubtful; see the notes after them."], "fault_energy_mJ_per_m2": {"r2SCAN": 20.7, "HSE06": 19.0, "PBEsol": 20.8, "LDA": 22.6}, "agreement": "The methods agree on the sign. They span 3.6, or 17% of their mean size.", "band_edges": {"about": "These are one-electron levels of the repeated cell, with no exciton. Each shift is from the perfect crystal's edge, aligned by the atoms' potentials midway between faults, and a narrowing over the gap means that the bands overlap. r²SCAN looked for the edges at the crystal's valleys and along lines of the plane's zone, and the other functionals took its best k-points, which are in the cell's first two reciprocal vectors. A share is a level's within 4 Å of a fault's middle, where 22% of the atoms lie. A level that the fault binds weakly or repels depends on the faults' spacing, and on the field that their steps of potential leave between them. A shift away from the gap comes from the repetition, and a lone fault has none. Against 12 measured falls of an exciton's energy at stacking faults, HSE06's narrowing had a median error of 23% (0.03 eV). It was within 15% for six of seven faults in 4H-SiC and 78% too large for the (4,1) fault, and 31 to 52% too small in GaN, ZnO and GaAs. Other boundaries' levels weren't checked. Cells half as long again moved five narrowings by 0.02 eV (14%) on average, and more than doubled 3C-SiC's, which is polar.", "HSE06": {"perfect_gap_eV": 0.188, "narrowing_eV": 0.119, "last_filled_level": {"shift_eV": 0.11, "share_near_a_fault": 0.22, "k_in_the_plane": [0.025, 0.0]}, "first_empty_level": {"shift_eV": -0.009, "share_near_a_fault": 0.22, "k_in_the_plane": [0.0, 0.0]}}, "r2SCAN": {"perfect_gap_eV": 0.207, "narrowing_eV": 0.16, "last_filled_level": {"shift_eV": 0.152, "share_near_a_fault": 0.22, "k_in_the_plane": [0.025, 0.0]}, "first_empty_level": {"shift_eV": -0.008, "share_near_a_fault": 0.22, "k_in_the_plane": [0.0, 0.0]}}, "TASK": {"perfect_gap_eV": 0.222, "narrowing_eV": 0.06, "last_filled_level": {"shift_eV": 0.055, "share_near_a_fault": 0.22, "k_in_the_plane": [0.025, 0.0]}, "first_empty_level": {"shift_eV": -0.005, "share_near_a_fault": 0.21, "k_in_the_plane": [0.0, 0.0]}}, "agreement_on_the_narrowing": "The methods agree on the sign. They span 0.1, or 88% of their mean size."}, "rise_in_an_electron's_potential_energy_across_the_fault_towards_the_cation_face_eV": {"r2SCAN": 0.008, "HSE06": 0.007, "PBEsol": 0.007, "LDA": 0.005}, "at_the_fault_r2SCAN": {"energy_for_each_cell_of_the_plane_meV": 25.0, "area_of_that_cell_ang2": 19.36, "on_the_coarser_mesh_mJ_per_m2": 20.4, "expansion_along_the_normal_ang": 0.015, "layers_by_cubic_or_hexagonal_stacking": "cccchcccccccchcccc", "nearest_inequivalent_atoms": [{"element": "In", "height_ang": -5.18, "stacking": "cubic", "neighbours_ang": "1 Sb at 2.843, 3 Sb at 2.873", "bader_charge_e": 0.54}, {"element": "Sb", "height_ang": -2.34, "stacking": "cubic", "neighbours_ang": "1 In at 2.843, 3 In at 2.876", "bader_charge_e": -0.54}, {"element": "In", "height_ang": -1.43, "stacking": "hexagonal", "neighbours_ang": "1 Sb at 2.859, 3 Sb at 2.876", "bader_charge_e": 0.54}, {"element": "Sb", "height_ang": 1.43, "stacking": "hexagonal", "neighbours_ang": "1 In at 2.859, 3 In at 2.875", "bader_charge_e": -0.54}, {"element": "In", "height_ang": 2.33, "stacking": "cubic", "neighbours_ang": "1 Sb at 2.843, 3 Sb at 2.875", "bader_charge_e": 0.54}, {"element": "Sb", "height_ang": 5.17, "stacking": "cubic", "neighbours_ang": "1 In at 2.843, 3 In at 2.873", "bader_charge_e": -0.54}]}, "perfect_crystal_r2SCAN": {"space_group": "F-43m (216)", "unstrained_cell_to_which_the_indices_refer": {"a_ang": 6.555, "b_ang": 6.555, "c_ang": 6.555, "alpha": 90.0, "beta": 90.0, "gamma": 90.0}, "bulk_modulus_at_fixed_shape_and_sites_GPa": 43, "unstrained_gap_eV": 0.03, "stress_xx_yy_zz_GPa_tension_positive": [1.7, 1.7, 0.0], "atoms": [{"element": "Sb", "neighbours_ang": "1 In at 2.844, 3 In at 2.874", "bader_charge_e": -0.54}, {"element": "In", "neighbours_ang": "1 Sb at 2.844, 3 Sb at 2.874", "bader_charge_e": 0.54}]}, "structure_r2SCAN": {"space_group": "P6_3mc (186)", "cell_ang": [[4.728, 0.0, 0.0], [2.364, 4.095, 0.0], [0.0, 0.0, 67.404]], "atoms_ang": ["In 0.000 0.000 -0.017", "Sb 0.000 0.000 2.828", "In 4.728 2.730 3.725", "Sb 4.728 2.730 6.570", "In 2.364 1.365 7.468", "Sb 2.364 1.365 10.312", "In 0.000 0.000 11.209", "Sb 0.000 0.000 14.053", "In 4.728 2.730 14.959", "Sb 4.728 2.730 17.818", "In 0.000 0.000 18.719", "Sb 0.000 0.000 21.562", "In 2.364 1.365 22.459", "Sb 2.364 1.365 25.304", "In 4.728 2.730 26.202", "Sb 4.728 2.730 29.046", "In 0.000 0.000 29.944", "Sb 0.000 0.000 32.788", "In 2.364 1.365 33.686", "Sb 2.364 1.365 36.530", "In 4.728 2.730 37.428", "Sb 4.728 2.730 40.272", "In 0.000 0.000 41.170", "Sb 0.000 0.000 44.014", "In 2.364 1.365 44.912", "Sb 2.364 1.365 47.755", "In 4.728 2.730 48.661", "Sb 4.728 2.730 51.520", "In 2.364 1.365 52.421", "Sb 2.364 1.365 55.264", "In 0.000 0.000 56.162", "Sb 0.000 0.000 59.006", "In 4.728 2.730 59.904", "Sb 4.728 2.730 62.748", "In 2.364 1.365 63.646", "Sb 2.364 1.365 66.490"]}, "notes_on_the_results": {"doubts": ["In HSE06 the DFT code warned of gap_may_close. That is a numerical caution on a cell with little or no gap, and not a finding."]}, "run_times": ["r²SCAN relaxation of the perfect crystal, in the DFT code (2 atoms): 9 s on 8 vCPUs (AMD EPYC).", "r²SCAN relaxation of a fault, with single points of it and of the perfect crystal, in the DFT code (36 atoms): 475 s on 16 vCPUs (Intel Xeon).", "HSE06 single points on r²SCAN's structures, in the DFT code (36 atoms): 964 s on 16 vCPUs (AMD EPYC 9755).", "PBEsol search for the perfect crystal's volume, in the DFT code (2 atoms): 16 s on 8 vCPUs (Intel Xeon).", "PBEsol single points on r²SCAN's structures, in the DFT code (36 atoms): 104 s on 16 vCPUs (Intel Xeon).", "LDA search for the perfect crystal's volume, in the DFT code (2 atoms): 14 s on 8 vCPUs (Intel Xeon).", "LDA single points on r²SCAN's structures, in the DFT code (36 atoms): 128 s on 16 vCPUs (AMD EPYC 9755).", "TASK single points on r²SCAN's structures, in the DFT code (36 atoms): 362 s on 16 vCPUs (AMD EPYC 9755)."]}